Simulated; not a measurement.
{"formula": "Hf3Zr3GeSb2", "space_group": "P-62m", "property": "orbital make-up of the electronic states", "method": {"name": "r²SCAN, with Löwdin's projections of the states", "program": "our DFT code", "known_error": "In our tests on 61 crystals, our DFT code and VASP agreed within 0.05 eV on a centre and 1 point on a share nine times in ten, but another choice of orbitals often changes a share by 10 to 60% of itself, and typically moves a centre by 0.1 eV, or by 0.3 for an early metal's d and 0.7 for a metal's p."}, "notes": ["Our DFT code projects the states on free atoms' orbitals, made orthogonal by Löwdin's method, and our own script averages over energy, so counts and shares are approximate.", "A shell's centre is the mean energy of the middle 80% of its filled states, over all its element's atoms, and its marks are the means around their 10% and 90% points. Its count includes its share of the bonds, so a formally empty shell has one too.", "Energies are from the Fermi level, and states are counted down to −17 eV. A shell may have gaps between its marks, so its centre is a mean and needn't be a level. Weight in a distant band can pull a mark far out, and the centre too.", "Densities of states are of both spins, and are converged to about 5%, except beside narrow peaks and in dips. Those at the Fermi level are averaged over about 0.1 eV, so beside a steep edge they take in its tail.", "The rest of the states lies in shells that aren't named, such as most elements' outer s, or in no orbital, as between the atoms. Most metals' empty p shells aren't projected on, so their neighbours' counts and shares take in part of that weight.", "These states are calculated without spin–orbit coupling, which would split Hf 5d and Sb 5p."], "values": {"filled_shells": {"Hf 5d": {"electrons_per_atom": 3.1, "centre_eV": -2.28, "lower_mark_eV": -6.2, "upper_mark_eV": -0.8}, "Zr 4d": {"electrons_per_atom": 3.2, "centre_eV": -2.04, "lower_mark_eV": -5.5, "upper_mark_eV": -0.6}, "Ge 4s": {"electrons_per_atom": 1.2, "centre_eV": -9.76, "lower_mark_eV": -10.2, "upper_mark_eV": -7.3}, "Ge 4p": {"electrons_per_atom": 3.0, "centre_eV": -3.62, "lower_mark_eV": -5.4, "upper_mark_eV": -2.3}, "Sb 5s": {"electrons_per_atom": 1.4, "centre_eV": -10.72, "lower_mark_eV": -11.3, "upper_mark_eV": -8.9}, "Sb 5p": {"electrons_per_atom": 3.6, "centre_eV": -4.09, "lower_mark_eV": -5.6, "upper_mark_eV": -2.4}}, "states_at_the_fermi_level_per_eV_per_atom": 0.27, "mean_states_per_eV_per_atom_in_ranges_from_the_fermi_level": {"−1.5 to 0 eV": 0.72, "−0.3 to 0 eV": 0.26, "0 to 0.3 eV": 0.36, "0 to 1.5 eV": 0.71}, "shares_at_the_fermi_level_percent": {"Zr 4d": 47, "Hf 5d": 40, "Sb 5p": 4, "Ge 4p": 2, "the rest": 7}, "states_at_the_fermi_level_per_eV_per_atom_of_its_element": {"Hf 5d": 0.32, "Zr 4d": 0.37, "Ge 4s": 0.006, "Ge 4p": 0.041, "Sb 5s": 0.002, "Sb 5p": 0.044}}, "structure": {"cell": {"a": 7.516, "c": 3.935}, "sites": [["Hf", "3f", 0.243, 0, 0], ["Zr", "3g", 0.6004, 0, 0.5], ["Ge", "1b", 0, 0, 0.5], ["Sb", "2c", "1/3", "2/3", 0]], "relaxed_in": "r²SCAN", "starting_structure": "a calculated one from the Open Quantum Materials Database"}, "ground_state": {"method": "r²SCAN", "program": "our DFT code", "energy_above_hull_meV_per_atom": 0, "magnetic_order": "none"}, "notes_on_the_results": {"notes": ["Within 1.5 eV of the Fermi level the density of states, per eV and atom and averaged over about 0.1 eV, is highest (1.68) at −1.40 eV. It stays above half of that from −1.78 to −0.98 eV, which reaches beyond those 1.5 eV. Within 1.5 eV of the Fermi level it is lowest (0.26) at −0.30 eV."]}, "run_times": {"this_property": ["Our DFT code, r²SCAN single point with density of states (9 atoms, 324 k-points, 1,700-point k-mesh for the density of states): 35 s on 16 vCPUs (AMD EPYC)."]}}